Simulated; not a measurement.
{"formula": "C26H46O4", "space_group": "P-1", "property": "orbital make-up of the electronic states", "method": {"name": "r²SCAN+rVV10, with Löwdin's projections of the states", "program": "our DFT code", "known_error": "In our tests on 61 crystals, our DFT code and VASP agreed within 0.05 eV on a centre and 1 point on a share nine times in ten, but another choice of orbitals often changes a share by 10 to 60% of itself, and typically moves a centre by 0.1 eV, or by 0.3 for an early metal's d and 0.7 for a metal's p."}, "notes": ["Our DFT code projects the states on free atoms' orbitals, made orthogonal by Löwdin's method, and our own script averages over energy, so counts and shares are approximate.", "A shell's centre is the mean energy of the middle 80% of its filled states, over all its element's atoms, and its marks are the means around their 10% and 90% points. Its count includes its share of the bonds, so a formally empty shell has one too.", "Energies are from the valence-band top, and states are counted down to −12 eV. A shell may have gaps between its marks, so its centre is a mean and needn't be a level. Weight in a distant band can pull a mark far out, and the centre too.", "The shares of the highest filled and the lowest empty state are means over any states that are degenerate with them. Those within 0.3 eV can differ, since a flatter band nearby can outweigh that state.", "The rest of the states lies in shells that aren't named, such as most elements' outer s, or in no orbital, as between the atoms.", "The remaining notes are on the crystal's structure and ground state.", "In a crystal of molecules, the gap in r²SCAN+rVV10 was typically 35 to 45% narrower than by G₀W₀ in our tests."], "caution": "Some of these results are doubtful; see the notes after them.", "values": {"filled_shells": {"C 2p": {"electrons_per_atom": 2.9, "centre_eV": -5.24, "lower_mark_eV": -9.0, "upper_mark_eV": -2.5}, "H 1s": {"electrons_per_atom": 0.7, "centre_eV": -5.41, "lower_mark_eV": -10.3, "upper_mark_eV": -2.7}, "O 2p": {"electrons_per_atom": 4.3, "centre_eV": -4.61, "lower_mark_eV": -8.6, "upper_mark_eV": -1.3}}, "shares_within_0.3_eV_of_the_valence_band_top_percent": {"C 2p": 60, "O 2p": 32, "H 1s": 7, "the rest": 1}, "shares_within_0.3_eV_of_the_conduction_band_bottom_percent": {"C 2p": 84, "H 1s": 8, "the rest": 8}, "shares_of_the_highest_filled_state_percent": {"C 2p": 59, "O 2p": 33, "H 1s": 7, "the rest": 1}, "shares_of_the_lowest_empty_state_percent": {"C 2p": 81, "H 1s": 10, "the rest": 9}}, "structure": {"cell": {"a": 6.396, "b": 8.581, "c": 11.227, "alpha": 106.98, "beta": 91.86, "gamma": 95.55}, "sites": [["C", "2i", 0.01, 0.4268, 0.301], ["C", "2i", 0.015, 0.2431, 0.8689], ["C", "2i", 0.1488, 0.1929, 0.9633], ["C", "2i", 0.1832, 0.8751, 0.1797], ["C", "2i", 0.1938, 0.6808, 0.7474], ["C", "2i", 0.2924, 0.1998, 0.531], ["C", "2i", 0.3069, 0.4305, 0.4374], ["C", "2i", 0.3114, -0.0004, 0.6326], ["C", "2i", 0.3205, 0.6254, 0.8415], ["C", "2i", 0.3484, 0.3089, 0.0128], ["C", "2i", 0.4013, 0.3557, 0.5172], ["C", "2i", 0.4054, 0.5738, 0.4204], ["C", "2i", 0.4776, 0.2606, 0.11], ["H", "2i", 0.0185, 0.449, 0.6454], ["H", "2i", 0.028, 0.6331, 0.0877], ["H", "2i", 0.0541, 0.1837, 0.0413], ["H", "2i", 0.1078, 0.4358, 0.2242], ["H", "2i", 0.1106, 0.2526, 0.7916], ["H", "2i", 0.1442, 0.9995, 0.2241], ["H", "2i", 0.1276, 0.2145, 0.5536], ["H", "2i", 0.1565, 0.8061, 0.7906], ["H", "2i", 0.1466, 0.0027, 0.6565], ["H", "2i", 0.1915, 0.0688, 0.9201], ["H", "2i", 0.2253, 0.6209, 0.9202], ["H", "2i", 0.2775, 0.8385, 0.2478], ["H", "2i", 0.2823, 0.8815, 0.1033], ["H", "2i", 0.2881, 0.6835, 0.6683], ["H", "2i", 0.2849, 0.1016, 0.4415], ["H", "2i", 0.3187, 0.903, 0.5443], ["H", "2i", 0.3076, 0.4342, 0.0533], ["H", "2i", 0.335, 0.6328, 0.3586], ["H", "2i", 0.359, 0.5003, 0.7988], ["H", "2i", 0.4029, 0.9721, 0.706], ["H", "2i", 0.3818, 0.257, 0.1887], ["H", "2i", 0.4447, 0.3136, 0.9346], ["H", "2i", 0.4829, 0.8651, 0.9303], ["O", "2i", 0.118, 0.3529, 0.38], ["O", "2i", 0.4003, 0.1533, 0.6245]], "relaxed_in": "r²SCAN+rVV10", "starting_structure": "a measured one from the Crystallography Open Database"}, "ground_state": {"method": "r²SCAN+rVV10", "program": "our DFT code", "energy_above_hull_meV_per_atom": 111, "magnetic_order": "none"}, "notes_on_the_results": {"notes": ["What a shell has below the lowest energy that is counted, as in the 2s bands of N, O and F, is left out, so its count can be short. That limit may run through a band here, so the marks and centres of H 1s may depend on it.", "The remaining notes are on the crystal's structure and ground state.", "Its volume ends 10% smaller than in the measured structure from which it began. The calculation leaves out thermal and zero-point expansion."]}, "run_times": {"this_property": ["Our DFT code, r²SCAN+rVV10 single point with density of states (76 atoms, 36 k-points, 378-point k-mesh for the density of states): 2.1 min on 16 vCPUs (AMD EPYC)."]}}